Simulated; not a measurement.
{"formula": "YN", "space_group": "Fm-3m", "property": "relaxed structure and ground state", "method": {"name": "BLYP", "program": "dft", "in_general": "The crystal is relaxed with density functional theory in a plane-wave PAW code, using BLYP, a GGA functional, with spin. DFT starts from a learned potential's guess (PET-MAD or PET-OMat) where that lies near the starting structure, and from the starting structure too where the guess goes far. A few collinear magnetic orders are tried wherever a moment survives, and the relaxation keeps the starting symmetry unless such an order lowers it. All this is at 0 K, for perfectly ordered crystals, without zero-point energy, spin–orbit coupling, a Hubbard U or long-range dispersion forces."}, "structure": {"cell": {"a": 4.955}, "sites": [["Y", "4a", 0, 0, 0], ["N", "4b", 0.5, 0.5, 0.5]], "relaxed_in": "BLYP", "starting_structure": "a measured one from the Crystallography Open Database", "before_relaxation": {"space_group": "Fm-3m", "cell": {"a": 4.894}, "sites": [["Y", "4a", 0, 0, 0], ["N", "4b", 0.5, 0.5, 0.5]]}}, "values": {"volume_Å3_per_atom": 15.21, "density_g_per_cm3": 5.62, "formation_energy_eV_per_atom": -1.741, "band_gap_eV": 0.4, "least_direct_gap_eV": 0.8, "magnetic_order": "none"}, "measured": ["Measured at an unlisted temperature: a = 4.894 Å (High Temperatures-High Pressures 22, 453, 1990; COD 1538753). The relaxed volume is 3.8% larger."], "notes_on_the_results": {"notes": ["Relaxed YN: space group Fm-3m, 2 atoms in the primitive cell, 15.21 Å³ per atom, 5.62 g/cm³", "Neighbours: Y has 6 N at 2.48 Å and 12 Y at 3.50 Å [YN₆ octahedron]. N has 6 Y at 2.48 Å.", "Formation energy: −1.741 eV per atom, from hcp Y (space group P6_3/mmc) and N₂ molecules.", "Magnetism: no moments survive from a start with parallel spins.", "Band gap (BLYP): 0.40 eV, indirect, from Γ to X. The least direct gap is 0.80 eV, at X."]}, "run_times": {"this_calculation": ["BLYP single point, 3 runs (2 atoms): from 1 s (7×7×7 k-mesh, spin-polarised) to 1 s (11×11×11 k-mesh) on 4 vCPUs (AMD EPYC), summing to 3 s.", "BLYP relaxation (2 atoms, 9×9×9 k-mesh, 5 steps): 2 s on 4 vCPUs (AMD EPYC).", "BLYP single point with band energies, 2 runs (2 atoms, 9×9×9 k-mesh): 1 s (bands at 133 k-points) and 1 s (bands at 12 k-points) on 4 vCPUs (AMD EPYC).", "Together these used 28 vCPU-seconds."]}}